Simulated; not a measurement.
{"formula": "C14H14ClNO5", "space_group": "P2_1", "property": "effective masses", "method": {"name": "r²SCAN+rVV10 without spin–orbit coupling or phonons, as the bare bands' conductivity masses, averaged over each edge's carriers at 300 K", "program": "The DFT code and BoltzTraP2 26.3.1"}, "notes": ["A carrier's mass is the harmonic mean over directions.", "The distance to the next band is the least at one k-point, among the states within 0.1 eV of the edge.", "A density-of-states mass gives the effective density of states at 300 K, and can lie under the conductivity mass where a band isn't parabolic.", "Values are capped at 50 mₑ. A heavier mass is only rough, and the interpolation's noise can make it far too light.", "Coordinates of k are in the reciprocal axes of the conventional cell.", "The remaining notes are on the crystal's structure and ground state.", "In a crystal of molecules, the gap in r²SCAN+rVV10 was typically 35 to 45% narrower than by G₀W₀ in our tests."], "values": {"electron_mass_mₑ": 18, "electron_masses_by_direction_mₑ": {"along b": 6.2, "at 4° from c": "over 50", "at 4° from the normal to the bc plane": "over 50"}, "electron_density_of_states_mass_mₑ": 11, "effective_density_of_conduction_states_at_300_K_per_cm3": 9.2e+20, "conduction_bottom_at": "Γ", "distance_to_the_next_conduction_band_eV": 0.02, "hole_mass_mₑ": 4.1, "hole_masses_by_direction_mₑ": {"along b": 1.4, "along c": "over 50", "normal to the bc plane": "over 50"}, "hole_density_of_states_mass_mₑ": 6.6, "effective_density_of_valence_states_at_300_K_per_cm3": 4.2e+20, "valence_top_at": "zone-boundary point k = (0.5, 0, 0)", "distance_to_the_next_valence_band_eV": 0.53}, "structure": {"cell": {"a": 9.899, "b": 6.946, "c": 10.802, "beta": 115.74}, "sites": [["C", "2a", 0.0275, 0, 0.2162], ["C", "2a", 0.0204, 0.5779, 0.5908], ["C", "2a", 0.0456, 0.4901, 0.0588], ["C", "2a", 0.104, 0.976, 0.0353], ["C", "2a", 0.1231, 0.5067, 0.8769], ["C", "2a", 0.1407, 0.9827, 0.1745], ["C", "2a", 0.159, 0.5046, 0.0167], ["C", "2a", 0.1717, 0.6516, 0.6919], ["C", "2a", 0.2376, 0.5241, 0.821], ["C", "2a", 0.2797, 0.6731, 0.6266], ["C", "2a", 0.2785, 0.3286, 0.7799], ["C", "2a", 0.3262, 0.4782, 0.594], ["C", "2a", 0.3959, 0.3446, 0.7191], ["C", "2a", 0.4288, 0.1506, 0.6736], ["H", "2a", 0.1489, 0.7937, 0.7231], ["H", "2a", 0.1912, 0.9592, 0.0014], ["H", "2a", 0.1798, 0.2544, 0.7043], ["H", "2a", 0.2282, 0.76, 0.5336], ["H", "2a", 0.2569, 0.974, 0.2495], ["H", "2a", 0.229, 0.4052, 0.5152], ["H", "2a", 0.2748, 0.517, 0.0915], ["H", "2a", 0.3384, 0.5935, 0.8975], ["H", "2a", 0.3263, 0.0841, 0.5985], ["H", "2a", 0.3779, 0.752, 0.6989], ["H", "2a", 0.4088, 0.4951, 0.5527], ["H", "2a", 0.4819, 0.0532, 0.7606], ["H", "2a", 0.4744, 0.035, 0.1415], ["H", "2a", 0.5063, 0.1731, 0.6275], ["O", "2a", 0.0266, 0.081, 0.5327], ["O", "2a", 0.0719, 0.0064, 0.3569], ["O", "2a", 0.3156, 0.0218, 0.8743], ["O", "2a", 0.4144, 0.2591, 0.0144], ["O", "2a", 0.465, 0.9131, 0.1811], ["N", "2a", 0.3392, 0.1934, 0.8988], ["Cl", "2a", 0.0909, 0.495, 0.2335]], "relaxed_in": "r²SCAN+rVV10", "starting_structure": "a measured one from the Crystallography Open Database"}, "ground_state": {"method": "r²SCAN+rVV10", "program": "dft", "energy_above_hull_meV_per_atom": 318, "magnetic_order": "none"}, "notes_on_the_results": {"notes": ["Electrons, whose edge lies at Γ: 6.16 mₑ along b, 250 at 4° from c and 2100 at 4° from the normal to the bc plane, with a harmonic mean of 18.0. Their density-of-states mass, with all bands and valleys, is 11.0 mₑ. At the edge's own wavevector, the next band lies 0.20 eV higher. Among the states within 0.1 eV of the edge, that vertical distance falls to about 0.02 eV.", "The valence band comes within 0.02 eV of its top at Γ too.", "Holes, whose edge lies at the zone-boundary point k = (0.5, 0, 0): 1.38 mₑ along b, 82 along c and 4300 normal to the bc plane, with a harmonic mean of 4.08. Their band comes within 0.02 eV of that edge at Γ, where the gap counts as direct. Their density-of-states mass, with all bands and valleys, is 6.58 mₑ. At the edge's own wavevector, the next band lies 0.67 eV lower. Among the states within 0.1 eV of the edge, that vertical distance falls to about 0.53 eV."], "on_the_method": {"known_error": "We have no test on crystals of molecules or on bands as narrow as its electrons' and holes', whose masses depend strongly on the functional, and whose real carriers often hop as small polarons."}}, "run_times": {"this_property": ["r²SCAN+rVV10 single point with band energies, 4 runs (70 atoms, 18 k-points): from 20 s (bands at 30 k-points) to 2.5 min (bands at 176 k-points) on 16 vCPUs, summing to 6.9 min.", "BoltzTraP2, band interpolation and Boltzmann transport (70 atoms, 4 bands, 182 irreducible k-points): 3 s on 4 vCPUs (AMD EPYC).", "Together these used 1.8 vCPU-hours."]}}